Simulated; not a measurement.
{"title": "Selective deposition: Mo(CO)₆ [hexacarbonylmolybdenum] on a layer of the inhibitor SiMe₃(NMe₂) [(dimethylamino)trimethylsilane] on bare W(110)", "layer": {"each_molecule_binds_by": "SiMe₃(NMe₂) → SiC₅H₁₄N* + ½ H₂", "molecules_in_the_full_cell": 3, "molecules_per_nm2": 2.0, "note": "The layer is taken as given here, whether or not it would form and last at a process's temperature."}, "notation": "A star marks what is bound to the surface, and an inhibitor's group is written as its formula in square brackets.", "series": [{"series": "Selective deposition: Mo(CO)₆ [hexacarbonylmolybdenum] on a layer of SiMe₃(NMe₂) [(dimethylamino)trimethylsilane] on each surface", "what_changes": "the surface"}, {"series": "Selective deposition: each precursor on a layer of SiMe₃(NMe₂) [(dimethylamino)trimethylsilane] on bare W(110)", "what_changes": "the precursor"}, {"series": "Selective deposition: Mo(CO)₆ [hexacarbonylmolybdenum] on a layer of each inhibitor on bare W(110)", "what_changes": "the inhibitor"}], "method": {"slab": "The slab was cut from the bulk crystal, with 4 atomic layers. The lowest 2 are held at the bulk's places. Its pattern was then repeated in a wider cell. Learned potentials proposed the layer's packing. For this record DFT relaxed all but the 42 held atoms of the slab's 147 (W₈₄Si₃C₁₅H₄₂N₃), in a periodic cell of 12.94 by 12.94 Å at 118° (1.48 nm²) that is 30 Å high. Those atoms and that height are the full layer's.", "dft": "Plane-wave PAW DFT, with a cutoff of 540 eV (around which the plane waves fade out), a 2×2 mesh of k-points shifted from Γ by 0.5 and 0.5 of a step, Gaussian smearing of 0.2 eV and a dipole correction. Each gas is one molecule in a box, at the same cutoff. Structures were converged on r²SCAN+rVV10's own forces, to 0.05 eV/Å, or at worst 0.1, unless a doubt says otherwise, by our optimiser, in which a learned potential only chooses the next point. Each energy is then a single point with a search for lower electronic states, magnetic ones included. The values in optB88-vdW and rev-vdW-DF2 are such single points on r²SCAN+rVV10's structures, and not those methods' own minima or saddles.", "search": "The structures were proposed by the potential PET-MAD (PET-MAD-S 1.6, learned from r²SCAN without spin), with D3(BJ) added. For binding, the whole precursor was dropped on the layer from up to 32 starts, and the lowest were briefly annealed with the layer. A reaction's own start counts as bound too, unless the potential's way in to it has a hump that would hinder it. A lower start behind such a hump is noted, or listed as a reaction if it binds by over 1.8 eV. Each search's energies count from the lowest, in DFT, of a few forms of the layer alone, among them any lower one that it had itself made. These reactions were searched, unless a note says otherwise: the sort that is fastest on the clean face and up to two others, at the roomiest places that the layer leaves, and the likeliest of a few sorts of attack on the inhibitor. For each, the precursor was lowered into the layer from up to 32 starts, held with its bonds half made, and annealed. The lowest structures were climbed to saddles, or scanned along those bonds. Where the top was low, the precursor was also drawn back out by stages, to look for a higher point on its way in. DFT then converged the best path's top and its products, but didn't follow the path between them. A saddle has a negative curvature in DFT along the reacting bonds, and may have soft unstable motions besides. Where none was reached, the top is a structure that springs held, without the springs' energy, which can lie above or below the true saddle. Where the way in has a top too, the values are for the one whose free energy at 500 K is estimated to be higher, and each rate takes whichever is higher by its own method and temperature. A second learned potential also annealed some of the best structures, and its structure is used where DFT found that clearly lower. A lower pose or path, or another reaction altogether, may exist.", "states": "All of these are r²SCAN+rVV10's, unless a key names another method. An atom's number is its place in the cell, and a bonded neighbour is any atom within about 1.3 times the sum of the covalent radii, which at a saddle can be a mere contact. Energies count from the surface before the step, with any arriving gas far away. The dipole is the whole cell's, and is positive where its positive end is on top. The room above a site is the mean distance to the inhibitors' nearest heavy atom from points 1.5, 3 and 4.5 Å above it, each counted up to 6 Å. Positions are those of the precursor and the atoms that hold it, with the vacuum along +z.", "rates": "Rates are by transition-state theory, from each named method's energies on r²SCAN+rVV10's structures, with a value for each temperature. The spread is the range of the methods' logarithms. rev-vdW-DF2 and optB88-vdW are close kin, so their agreement shows little. Gases are ideal, with their translation, rigid rotation, symmetry number and spin. Estimated vibrations come from a rule of ours, which turns a gas's rigid motions into soft vibrations and is fitted to calculated ones, so their prefactors are only typical ones. On 919 calculated states, most of them outside that fit, it misses the free energy's thermal part by 12% on average (about 13-fold in a rate at 280 °C), and by far more with bulky ligands, so it's shifted to match a like calculated state where there is one. For a bulky precursor that is bonded or reacting on an insulator's layer, that shift instead comes from fits of ours to how tightly its structure is held, made on about 4,000 calculated states. With each face left out in turn, they miss those states' thermal part by 5% on average (about threefold in a rate at 250 °C). They're less sure in the most crowded states, and at a top that is no saddle. On a conductor's layer the same fits are used, and are less sure, since they were made on insulators. They're corrected there by half of their mean miss on the clean face, for that precursor or else for others. Every site is taken to cover 0.2 nm², to match the calculated one, to ignore its neighbours and to trap each molecule that strikes it while it's empty. Desorption follows from that by detailed balance. “At once” marks a constant over kT/h, about 10¹³ s⁻¹, where this theory fails and no spread is given. A reaction's rate is how fast an unreacted site is converted for good, if that were its only reaction. A product can fall back until its by-product leaves, or until a further step uses it up, which is assumed to take a second. Only the time that a site spends unreacted is counted, unless a reaction's note says otherwise, so a rate can exceed that step's. A reaction with no barrier, whose product lies below the bound molecule, is taken straight from the gas, with no wait as that molecule, so its rate is an upper limit. The rate includes the wait for a molecule, so it can't exceed the collisions, and methods that all reach that limit may still differ on the barrier. Tunnelling, other conformers and a weakly bound molecule's free gliding are left out, so the spread isn't the whole error. These are single steps on an ideal face, and not rates of growth."}, "known_errors": ["This method's transition states missed our check against measurements: r²SCAN+rVV10 put 18 of 19, mostly of small molecules on silicon and metals, lower against the gas than experiments do, and was off by 0.38 eV on average (76% of their mean size, or 3.7 decades in a rate at 250 °C), and rev-vdW-DF2 by 0.30 eV (59%). A second check judged r²SCAN+rVV10's mean errors by pass marks that we fixed beforehand. Its measurements are mostly of small molecules, and its desorptions mostly of weakly bound ones, near 200 K. The 55 free-energy barriers to desorption from metals were 22% off, mostly too high, which passes, but is no better than guessing one value for all (rev-vdW-DF2 was 30% off, mostly too low, and misses). Without Au and Ag r²SCAN+rVV10's error is 32%, which would miss. The 31 on bare oxides and graphite were 18% off, which passes (rev-vdW-DF2 was 29% off, and misses). The 20 prefactors of desorption were 1.5 decades off, mostly too high, which only just passes, but is no better than guessing one value for all. The 16 free-energy barriers to a first reaction on metals were 26% off, mostly too low, which misses (rev-vdW-DF2 was 26% off, mostly too low, and misses). The 14 free-energy barriers to a layer's decomposition on metals were 51% off, mostly too high, which misses, and is no better than guessing one value for all (rev-vdW-DF2 was 50% off, and misses). The worst was four times too high, in a perfect layer that left its fragments no free site, and 3 more layers gave no value. The 10 chances that a precursor reacts at a collision were 4.2 decades off, too high in 8, which misses, and is no better than guessing one value for all (rev-vdW-DF2 was 4.0 decades off, too high in 8, and misses). About half of those references are our estimates from the dose that saturates a face, whereas the calculation is for its best site. The 12 chances that H₂ or CH₄ reacts at a collision with a metal were 1.6 decades off, too high in 12, which passes (rev-vdW-DF2 was 1.0 decades off, too high in 10, and passes). The 43 full layers' densities were 27% off, which misses. On metals the outcome was right for 42 of 43 molecules that react on heating, and 18 of 27 that leave whole, which misses. Another 5 of its slowest cases hadn't ended. No rate was checked for a precursor of Mo, Ru or Hf, on a native oxide, or for any precursor on a layer.", "The layer is one packing in a small periodic cell, on an ideal slab, and a missing molecule repeats in every cell. A real layer has a range of gaps, and boundaries and dirt, and can spread aside to make room. A co-reactant can also change it, as by hydrolysing a silane's remaining ligands. So these numbers don't say whether a real film grows. No barrier in a layer has been checked against a measurement.", "Forty cases on layers were searched again, from another seed and with twice the effort. In r²SCAN+rVV10, 76 bound states moved by 0.06 eV on average (5% of the binding), and three were lower by 0.2 to 0.9 eV. 126 reactions' tops moved by 0.15 eV (13% of their mean distance from the gas's level): 12 were lower by 0.2 to 1.3 eV, and 14 higher by 0.2 to 1.0. So the fastest rate at 250 °C moved over a hundredfold on 17 of 75 faces. Both searches share their potentials and their rules for sites, and can miss the same path.", "Outside the rates, energies are electronic ones, extrapolated to no smearing, with no zero-point, thermal or entropy terms and no spin–orbit coupling. They hold for this slab and coverage, and the slab's size wasn't varied for this case.", "These are calculated steps on ideal slabs, and no forecast of whether or where a film grows, even where the methods agree. A rule that we built on such steps called 22 of 50 published cases of selective deposition rightly (44%), where always saying “no selectivity” gets 25."], "on_the_full_layer": {"the_layer_alone": {"room_above_the_roomiest_site_Å": 2.4, "work_function_eV": 2.84, "dipole_e_Å": 1.8}, "binding": {"value": {"quantity": "adsorption energy of the whole precursor, which is negative where it binds", "eV": {"r²SCAN+rVV10": -0.47, "optB88-vdW": -0.61, "rev-vdW-DF2": -0.37}, "agreement": "The slab's 3 methods with dispersion agree on the sign, and span 0.24 eV, or 51% of r²SCAN+rVV10's value."}, "held_by": "no bond or hydrogen bond, going by distances", "shortest_distances_Å": {"its C to an inhibitor's H": 2.66}, "height_of_its_Mo_above_the_undisturbed_layer's_highest_heavy_atom_Å": 2.2, "bader_charge_of_the_bound_molecule_e": -0.07, "notes_on_the_results": {"doubts": ["The whole precursor binds more strongly once it has entered between the inhibitors, which is listed as a reaction."]}}, "reactions": [{"sort": "scission of its Mo–CO bond", "equation": "Mo(CO)₆ → Mo(CO)₅* + CO*"}, {"sort": "the whole precursor's entry between the inhibitors, to bind there", "equation": "Mo(CO)₆ → Mo(CO)₆*, between the inhibitors"}], "not_searched": ["No attack on the inhibitor was searched, since none of the usual sorts suits it and this precursor."], "rates": {"celsius": [150, 250, 350], "gas_pressure_Pa": 10, "log10_collisions_with_a_site_per_second": [4.2, 4.2, 4.1], "the_whole_molecule": {"vibrations": "estimated", "entropy_of_adsorption_J_per_mol_K_at_250_C_and_1_bar": -162, "desorption": {"log10_prefactor_per_second_at_250_C": 16.4, "arrhenius_activation_energy_eV_at_250_C": {"r²SCAN+rVV10": 0.36, "optB88-vdW": 0.5}, "log10_rate_constant_per_second": {"r²SCAN+rVV10": [12.1, 13.0, "at once"], "rev-vdW-DF2": ["at once", "at once", "at once"], "optB88-vdW": [10.5, 11.6, 12.4]}}, "log10_share_of_sites_taken_if_it_did_not_react": {"r²SCAN+rVV10": [-7.9, -8.8, -9.4], "rev-vdW-DF2": [-9.1, -9.8, -10.2], "optB88-vdW": [-6.3, -7.5, -8.3], "spread": [2.8, 2.3, 1.9]}}, "reactions": [{"equation": "Mo(CO)₆ → Mo(CO)₅* + CO*"}, {"equation": "Mo(CO)₆ → Mo(CO)₆*, between the inhibitors"}]}}, "on_the_layer_with_one_molecule_missing": {"the_layer_alone": {"room_above_the_roomiest_site_Å": 4.3, "work_function_eV": 3.25, "dipole_e_Å": 1.46}, "binding": {"value": {"quantity": "adsorption energy of the whole precursor, which is negative where it binds", "eV": {"r²SCAN+rVV10": -0.7, "optB88-vdW": -0.79, "rev-vdW-DF2": -0.55}, "agreement": "The slab's 3 methods with dispersion agree on the sign, and span 0.24 eV, or 34% of r²SCAN+rVV10's value."}, "held_by": "bonding of its O to the face's W", "shortest_distances_Å": {"its O to the face's W": 2.27}, "height_of_its_Mo_above_the_undisturbed_layer's_highest_heavy_atom_Å": 0.3, "bader_charge_of_the_bound_molecule_e": -0.24}, "reactions": [{"sort": "scission of its Mo–CO bond", "equation": "Mo(CO)₆ → Mo(CO)₅* + CO*, where the product has changes beyond this equation (1 more CO parted from the Mo)", "outcome": "The learned potential found no barrier to the change of bonds, and DFT didn't test that.", "values": [{"quantity": "reaction energy with all the products on the surface, from the layer and the gas apart", "eV": {"r²SCAN+rVV10": -6.32, "optB88-vdW": -5.37, "rev-vdW-DF2": -5.51}, "agreement": "The slab's 3 methods with dispersion agree on the sign, and span 0.95 eV, or 15% of r²SCAN+rVV10's value."}], "states": [{"state": "the products on the surface", "energy_eV": -6.32, "lengths_Å": {"Mo127–C130": 3.1, "C130–W64": 1.99}, "height_of_its_Mo_above_the_undisturbed_layer's_highest_heavy_atom_Å": -2.5, "bonded_neighbours_Å": {"W64": "C130 1.99, 10 W at 2.74 to 3.22, Mo127 3.16", "Mo127": "C138 1.99, C136 1.99, C134 2.00, C132 2.15, W84 2.73, W81 2.88, W64 3.16, W80 3.18", "C130": "O131 1.26, W64 1.99, W82 2.25, W65 2.51"}, "bader_charges_e": {"W64": 0.35, "Mo127": 1.11, "C130": 0.04}, "work_function_eV": 3.99, "dipole_e_Å": 0.87}], "positions_Å": {"the products on the surface": "W64 2.30 3.84 12.75; W65 2.16 6.58 12.63; W75 -2.57 -1.12 12.62; W80 -0.01 -0.01 12.74; W82 -0.43 5.44 12.69; W83 2.71 -1.64 12.76; W84 2.59 1.09 12.65; Mo127 1.34 1.82 14.97; C128 -0.61 -0.87 14.42; O129 -0.90 -1.25 15.50; C130 1.20 4.79 14.10; O131 0.41 5.48 14.80; C132 2.20 -0.06 14.38; O133 2.47 -1.21 14.84; C134 -0.32 2.70 15.66; O135 -1.25 3.12 16.21; C136 1.08 0.69 16.59; O137 0.96 0.04 17.52; C138 2.61 2.96 15.99; O139 3.38 3.60 16.55"}, "notes_on_the_results": {"doubts": ["Bonds that the equation doesn't show have changed in the products on the surface (Mo127–C128 parted), and its energy includes that."]}}, {"sort": "the reaction of a pose as DFT relaxed it", "equation": "Mo(CO)₆ → its products* (Mo–C parted)", "outcome": "A pose that the learned potential had reached from the gas, with springs keeping the precursor whole, reacted as DFT relaxed it. No barrier before that pose was searched for.", "values": [{"quantity": "reaction energy with all the products on the surface, from the layer and the gas apart", "eV": {"r²SCAN+rVV10": -6.25, "optB88-vdW": -5.3, "rev-vdW-DF2": -5.49}, "agreement": "The slab's 3 methods with dispersion agree on the sign, and span 0.95 eV, or 15% of r²SCAN+rVV10's value."}], "states": [{"state": "the products on the surface", "energy_eV": -6.25, "height_of_its_Mo_above_the_undisturbed_layer's_highest_heavy_atom_Å": -2.5, "bonded_neighbours_Å": {"Mo127": "C130 1.98, C134 2.01, C138 2.01, C132 2.20, C128 2.40, W81 2.81, W84 2.84, W64 2.99, W80 3.37"}, "bader_charges_e": {"Mo127": 1.15}, "work_function_eV": 3.88, "dipole_e_Å": 0.96}]}], "not_searched": ["No further reaction was searched, since in the learned potential the precursor reacts freely with the face itself."], "rates": {"celsius": [150, 250, 350], "gas_pressure_Pa": 10, "log10_collisions_with_a_site_per_second": [4.2, 4.2, 4.1], "the_whole_molecule": {"vibrations": "estimated", "entropy_of_adsorption_J_per_mol_K_at_250_C_and_1_bar": -170, "desorption": {"log10_prefactor_per_second_at_250_C": 16.8, "arrhenius_activation_energy_eV_at_250_C": {"r²SCAN+rVV10": 0.67, "rev-vdW-DF2": 0.52, "optB88-vdW": 0.76}, "log10_rate_constant_per_second": {"r²SCAN+rVV10": [8.8, 10.4, 11.4], "rev-vdW-DF2": [10.6, 11.8, 12.6], "optB88-vdW": [7.8, 9.5, 10.7], "spread": [2.8, 2.3, 1.9]}}, "log10_share_of_sites_taken_if_it_did_not_react": {"r²SCAN+rVV10": [-4.6, -6.2, -7.3], "rev-vdW-DF2": [-6.4, -7.7, -8.5], "optB88-vdW": [-3.6, -5.4, -6.6], "spread": [2.8, 2.3, 1.9]}}, "reactions": [{"equation": "Mo(CO)₆ → Mo(CO)₅* + CO*, where the product has changes beyond this equation (1 more CO parted from the Mo)", "note": "No barrier was found on the path to its product, so its rate is an upper limit.", "vibrations": "estimated", "log10_chance_that_a_colliding_molecule_reacts_before_it_leaves": {"r²SCAN+rVV10": [0.0, 0.0, 0.0], "rev-vdW-DF2": [0.0, 0.0, 0.0], "optB88-vdW": [0.0, 0.0, 0.0], "spread": [0.0, 0.0, 0.0]}, "log10_rate_per_site_per_second_if_it_were_the_only_reaction": {"r²SCAN+rVV10": [4.2, 4.2, 4.1], "rev-vdW-DF2": [4.2, 4.2, 4.1], "optB88-vdW": [4.2, 4.2, 4.1], "spread": [0.0, 0.0, 0.0]}}, {"equation": "Mo(CO)₆ → its products* (Mo–C parted)", "note": "No barrier was found on the path to its product, so its rate is an upper limit.", "vibrations": "estimated", "log10_rate_per_site_per_second_if_it_were_the_only_reaction": {"r²SCAN+rVV10": [4.2, 4.2, 4.1], "rev-vdW-DF2": [4.2, 4.2, 4.1], "optB88-vdW": [4.2, 4.2, 4.1], "spread": [0.0, 0.0, 0.0]}}]}}, "run_times": ["annealing of the layer with the learned potential PET-MAD and D3(BJ), 2 runs (126 to 147 atoms): 424 to 437 s each on 16 vCPUs (AMD EPYC).", "search for the precursor's poses on the layer with the learned potential PET-MAD and D3(BJ), 2 runs (139 to 160 atoms): 583 to 761 s each on 16 vCPUs (AMD EPYC).", "search for the precursor's reaction in the layer with the learned potential PET-MAD and D3(BJ), 2 runs (139 to 160 atoms): 1,528 to 3,284 s each on 16 vCPUs (AMD EPYC).", "r²SCAN+rVV10 relaxation of a molecule in the DFT code, with the learned potential PET-MAD choosing the steps (13 atoms): 85 s on 8 vCPUs (AMD EPYC).", "r²SCAN+rVV10 single point of a molecule in the DFT code, with a search for lower electronic states (13 atoms): 46 s on 8 vCPUs (AMD EPYC).", "r²SCAN+rVV10 relaxation, with the learned potential PET-MAD choosing the steps, 12 runs (126 to 160 atoms): 66 to 949 s each on 16 vCPUs (AMD EPYC, Intel Xeon).", "anneals by molecular dynamics, and relaxations with a learned potential, and not DFT, 3 runs (139 to 160 atoms): 48 to 138 s each on one shared H100.", "r²SCAN+rVV10 single point, with a search for lower electronic states, 10 runs (126 to 160 atoms): 884 to 1,443 s each on 16 vCPUs (AMD EPYC, Intel Xeon).", "r²SCAN+rVV10 held relaxation, with the learned potential PET-MAD choosing the steps, 2 runs (160 atoms): 611 to 1,595 s each on 16 vCPUs (AMD EPYC).", "r²SCAN+rVV10 search for a saddle in the DFT code, with the learned potential PET-MAD choosing the steps, 2 runs (160 atoms): 2,280 to 2,450 s each on 16 vCPUs (AMD EPYC).", "rev-vdW-DF2 single point, with a search for lower electronic states, 10 runs (126 to 160 atoms): 531 to 1,087 s each on 16 vCPUs (AMD EPYC, Intel Xeon).", "optB88-vdW single point, with a search for lower electronic states, 10 runs (126 to 160 atoms): 408 to 912 s each on 16 vCPUs (AMD EPYC).", "rev-vdW-DF2 single point of a molecule in the DFT code, with a search for lower electronic states (13 atoms): 25 s on 8 vCPUs (AMD EPYC).", "optB88-vdW single point of a molecule in the DFT code, with a search for lower electronic states (13 atoms): 25 s on 8 vCPUs (AMD EPYC)."]}